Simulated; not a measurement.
{"formula": "Ba2NiPtO6", "space_group": "Fm-3m", "property": "magnetocrystalline anisotropy and orbital moments", "method": {"name": "r²SCAN with spin–orbit coupling, by second variation with a local stand-in for r²SCAN's exchange–correlation kernel in the spins' response", "program": "dft", "known_error": "On 20 ferromagnetic metals in our tests, given their measured structures and orders, it had the measured easy direction for 15 and the anisotropy constant within a factor of two for 10, but another order can reverse its sign."}, "notes": ["These values belong to the calculated collinear order, which may well not be the real one, and another order would have others.", "The finest k-mesh has 343 points, with 82 empty bands and a smearing of 0.1 eV.", "By its cubic symmetry the crystal has no anisotropy of second order.", "The remaining notes are on the crystal's structure and ground state.", "The magnetic orders were compared without spin–orbit coupling, which is strong on Pt, and can change which is lowest.", "r²SCAN+U can choose the wrong magnetic order, or give one to a crystal that really has none."], "caution": "The crystal's structure or ground state is in some doubt; see the notes after the results.", "values": {"anisotropy_constant_MJ_per_m3": null}, "structure": {"cell": {"a": 8.066}, "sites": [["Ba", "8c", 0.25, 0.25, 0.25], ["Ni", "4a", 0, 0, 0], ["Pt", "4b", 0.5, 0.5, 0.5], ["O", "24e", 0.2567, 0, 0]], "relaxed_in": "r²SCAN+U (U = 2.4 eV on Ni)", "starting_structure": "a calculated one from the Alexandria database"}, "ground_state": {"method": "r²SCAN+U", "program": "dft", "energy_above_hull_meV_per_atom": 64, "magnetic_order": "ferromagnetic"}, "notes_on_the_results": {"notes": ["None of the figures below is given as a value, since it is an oxide or a halide that comes out as a metal, which is often false and then spoils the anisotropy.", "Spin–orbit coupling is added to the collinear state by second variation. In r²SCAN the spin moments within atomic spheres are Ni 1.73, Pt 0.60, O 0.22 μB. This calculation leaves out the U, so its moments and gap differ from the ground state's. The net spin moment gives μ₀M = 0.36 T.", "Orbital moments within atomic spheres, in second variation, with the spins along a, and positive where parallel to the atom's spin: Ba −0.004; Ni 0.085; Pt 0.193; O 0.024 μB.", "The remaining notes are on the crystal's structure and ground state.", "The crystal comes out as a metal with its U, which suits insulators: a U favours moments, and an order of charges or orbitals that would open a gap can be missed."]}, "run_times": {"this_property": ["r²SCAN single point with force-theorem magnetic anisotropy (10 atoms, 7×7×7 k-mesh, spin-polarised): 55 s on 4 vCPUs (Intel Xeon)."]}}